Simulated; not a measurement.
{"formula": "Ta3P6TeO24", "space_group": "R3", "property": "shifts of the vibrations at Γ with pressure", "method": {"name": "harmonic modes at Γ, from force constants by displacements in r²SCAN, in cells with 1% less and more volume, with the shape and atoms relaxed, in the same magnetic order", "program": "The DFT code, with our own scripts for the modes and their slopes", "known_error": "We haven't tested a magnet's slopes against measurement, but in 14 insulators without moments, half of 62 measured slopes, all under 10 cm⁻¹ per GPa, were met within 0.4."}, "notes": ["A Grüneisen parameter is −d ln ν/d ln V, and a slope is that times the frequency over the bulk modulus, both at zero pressure and 0 K.", "In our tests, two codes' Grüneisen parameters differed by up to 0.15 for lines above 170 cm⁻¹, and mostly by up to 0.4 for those from 90 to 150, and none under 90 was compared. For a line near 90 cm⁻¹ that pressure softens fast, they were −5.9 and −4.4.", "Polar modes are taken at their transverse frequencies.", "The values leave out spin–orbit coupling.", "The remaining notes are on the crystal's structure and ground state.", "The magnetic orders were compared without spin–orbit coupling, which is strong on Ta, and can change which is lowest.", "r²SCAN can choose the wrong magnetic order, or give one to a crystal that really has none."], "caution": "The crystal's structure or ground state is in some doubt; see the notes after the results.", "values": {"highest_mode_slope_cm-1_per_GPa": 3.3, "highest_mode_gruneisen_parameter": 0.14, "least_gruneisen_parameter_of_modes_from_50_cm-1": -0.6, "modes": [{"frequency_cm-1": 59, "symmetry": "E", "allowed_in": "Raman and infrared", "gruneisen_parameter": 0.8, "slope_cm-1_per_GPa": 1.0, "kinetic_energy_and_motion": "O 87%; turns PO₄ groups"}, {"frequency_cm-1": 67, "symmetry": "A", "allowed_in": "Raman and infrared", "gruneisen_parameter": 5.9, "slope_cm-1_per_GPa": 7.9, "kinetic_energy_and_motion": "O 79%"}, {"frequency_cm-1": 83, "symmetry": "E", "allowed_in": "Raman and infrared", "gruneisen_parameter": 1.3, "slope_cm-1_per_GPa": 2.2, "kinetic_energy_and_motion": "O 54%, Ta 43%"}, {"frequency_cm-1": 102, "symmetry": "A", "allowed_in": "Raman and infrared", "gruneisen_parameter": 0.0, "slope_cm-1_per_GPa": 0.1, "kinetic_energy_and_motion": "Ta 48%, Te 23%, O 23%"}, {"frequency_cm-1": 105, "symmetry": "E", "allowed_in": "Raman and infrared", "gruneisen_parameter": -0.1, "slope_cm-1_per_GPa": -0.3, "kinetic_energy_and_motion": "O 52%, Ta 22%, Te 21%"}, {"frequency_cm-1": 114, "symmetry": "A", "allowed_in": "Raman and infrared", "gruneisen_parameter": -0.6, "slope_cm-1_per_GPa": -1.3, "kinetic_energy_and_motion": "Ta 45%, O 28%, P 17%"}, {"frequency_cm-1": 121, "symmetry": "E", "allowed_in": "Raman and infrared", "gruneisen_parameter": 1.2, "slope_cm-1_per_GPa": 2.9, "kinetic_energy_and_motion": "O 48%, Te 32%"}, {"frequency_cm-1": 128, "symmetry": "A", "allowed_in": "Raman and infrared", "gruneisen_parameter": 2.2, "slope_cm-1_per_GPa": 5.6, "kinetic_energy_and_motion": "O 76%, P 16%"}, {"frequency_cm-1": 135, "symmetry": "E", "allowed_in": "Raman and infrared", "gruneisen_parameter": 0.1, "slope_cm-1_per_GPa": 0.4, "kinetic_energy_and_motion": "O 54%, Ta 29%"}, {"frequency_cm-1": 140, "symmetry": "E", "allowed_in": "Raman and infrared", "gruneisen_parameter": -0.1, "slope_cm-1_per_GPa": -0.4, "kinetic_energy_and_motion": "O 70%, Ta 15%"}, {"frequency_cm-1": 153, "symmetry": "A", "allowed_in": "Raman and infrared", "gruneisen_parameter": 1.7, "slope_cm-1_per_GPa": 5.2, "kinetic_energy_and_motion": "O 70%, Ta 21%; turns PO₄ groups"}, {"frequency_cm-1": 165, "symmetry": "A", "allowed_in": "Raman and infrared", "gruneisen_parameter": 2.2, "slope_cm-1_per_GPa": 7.3, "kinetic_energy_and_motion": "O 77%; turns PO₄ groups"}, {"frequency_cm-1": 170, "symmetry": "E", "allowed_in": "Raman and infrared", "gruneisen_parameter": 1.5, "slope_cm-1_per_GPa": 5.0, "kinetic_energy_and_motion": "O 68%, P 17%; shifts PO₄ groups"}, {"frequency_cm-1": 177, "symmetry": "A", "allowed_in": "Raman and infrared", "gruneisen_parameter": 1.06, "slope_cm-1_per_GPa": 3.7, "kinetic_energy_and_motion": "O 87%; turns PO₄ groups"}, {"frequency_cm-1": 184, "symmetry": "E", "allowed_in": "Raman and infrared", "gruneisen_parameter": 1.4, "slope_cm-1_per_GPa": 5.1, "kinetic_energy_and_motion": "O 71%, Ta 18%"}, {"frequency_cm-1": 197, "symmetry": "A", "allowed_in": "Raman and infrared", "gruneisen_parameter": 1.13, "slope_cm-1_per_GPa": 4.4, "kinetic_energy_and_motion": "O 79%"}, {"frequency_cm-1": 204, "symmetry": "E", "allowed_in": "Raman and infrared", "gruneisen_parameter": 0.84, "slope_cm-1_per_GPa": 3.4, "kinetic_energy_and_motion": "O 73%, Ta 15%"}, {"frequency_cm-1": 217, "symmetry": "A", "allowed_in": "Raman and infrared", "gruneisen_parameter": 1.21, "slope_cm-1_per_GPa": 5.2, "kinetic_energy_and_motion": "O 57%, Ta 31%"}, {"frequency_cm-1": 219, "symmetry": "E", "allowed_in": "Raman and infrared", "gruneisen_parameter": 1.08, "slope_cm-1_per_GPa": 4.7, "kinetic_energy_and_motion": "O 68%, Ta 25%"}, {"frequency_cm-1": 226, "symmetry": "A", "allowed_in": "Raman and infrared", "gruneisen_parameter": 0.06, "slope_cm-1_per_GPa": 0.3, "kinetic_energy_and_motion": "O 66%, Ta 26%"}, {"frequency_cm-1": 232, "symmetry": "A", "allowed_in": "Raman and infrared", "gruneisen_parameter": 0.69, "slope_cm-1_per_GPa": 3.2, "kinetic_energy_and_motion": "O 76%; turns PO₄ groups"}, {"frequency_cm-1": 265, "symmetry": "E", "allowed_in": "Raman and infrared", "gruneisen_parameter": 1.8, "slope_cm-1_per_GPa": 9.4, "kinetic_energy_and_motion": "O 77%"}, {"frequency_cm-1": 271, "symmetry": "A", "allowed_in": "Raman and infrared", "gruneisen_parameter": 0.77, "slope_cm-1_per_GPa": 4.2, "kinetic_energy_and_motion": "O 78%"}, {"frequency_cm-1": 271, "symmetry": "E", "allowed_in": "Raman and infrared", "gruneisen_parameter": 0.63, "slope_cm-1_per_GPa": 3.4, "kinetic_energy_and_motion": "O 78%"}, {"frequency_cm-1": 285, "symmetry": "E", "allowed_in": "Raman and infrared", "gruneisen_parameter": 1.05, "slope_cm-1_per_GPa": 5.9, "kinetic_energy_and_motion": "O 82%"}, {"frequency_cm-1": 297, "symmetry": "E", "allowed_in": "Raman and infrared", "gruneisen_parameter": 0.92, "slope_cm-1_per_GPa": 5.4, "kinetic_energy_and_motion": "O 83%"}, {"frequency_cm-1": 301, "symmetry": "A", "allowed_in": "Raman and infrared", "gruneisen_parameter": 0.53, "slope_cm-1_per_GPa": 3.2, "kinetic_energy_and_motion": "O 80%; shifts PO₄ groups"}, {"frequency_cm-1": 317, "symmetry": "A", "allowed_in": "Raman and infrared", "gruneisen_parameter": 0.96, "slope_cm-1_per_GPa": 6.0, "kinetic_energy_and_motion": "O 86%"}, {"frequency_cm-1": 327, "symmetry": "E", "allowed_in": "Raman and infrared", "gruneisen_parameter": 0.74, "slope_cm-1_per_GPa": 4.8, "kinetic_energy_and_motion": "O 84%"}, {"frequency_cm-1": 342, "symmetry": "A", "allowed_in": "Raman and infrared", "gruneisen_parameter": 0.31, "slope_cm-1_per_GPa": 2.1, "kinetic_energy_and_motion": "O 85%; shifts PO₄ groups"}, {"frequency_cm-1": 369, "symmetry": "E", "allowed_in": "Raman and infrared", "gruneisen_parameter": 0.22, "slope_cm-1_per_GPa": 1.6, "kinetic_energy_and_motion": "O 96%; bends PO₄ groups"}, {"frequency_cm-1": 396, "symmetry": "E", "allowed_in": "Raman and infrared", "gruneisen_parameter": 0.19, "slope_cm-1_per_GPa": 1.5, "kinetic_energy_and_motion": "O 95%; bends PO₄ groups"}, {"frequency_cm-1": 408, "symmetry": "A", "allowed_in": "Raman and infrared", "gruneisen_parameter": 0.48, "slope_cm-1_per_GPa": 3.9, "kinetic_energy_and_motion": "O 97%; bends PO₄ groups"}, {"frequency_cm-1": 411, "symmetry": "E", "allowed_in": "Raman and infrared", "gruneisen_parameter": 0.34, "slope_cm-1_per_GPa": 2.8, "kinetic_energy_and_motion": "O 96%; bends PO₄ groups"}, {"frequency_cm-1": 415, "symmetry": "A", "allowed_in": "Raman and infrared", "gruneisen_parameter": 0.38, "slope_cm-1_per_GPa": 3.1, "kinetic_energy_and_motion": "O 91%; bends PO₄ groups"}, {"frequency_cm-1": 424, "symmetry": "A", "allowed_in": "Raman and infrared", "gruneisen_parameter": 0.17, "slope_cm-1_per_GPa": 1.4, "kinetic_energy_and_motion": "O 97%; bends PO₄ groups"}, {"frequency_cm-1": 427, "symmetry": "E", "allowed_in": "Raman and infrared", "gruneisen_parameter": 0.32, "slope_cm-1_per_GPa": 2.7, "kinetic_energy_and_motion": "O 96%; bends PO₄ groups"}, {"frequency_cm-1": 432, "symmetry": "A", "allowed_in": "Raman and infrared", "gruneisen_parameter": 0.32, "slope_cm-1_per_GPa": 2.7, "kinetic_energy_and_motion": "O 95%; bends PO₄ groups"}, {"frequency_cm-1": 538, "symmetry": "E", "allowed_in": "Raman and infrared", "gruneisen_parameter": 0.13, "slope_cm-1_per_GPa": 1.3, "kinetic_energy_and_motion": "O 57%, P 42%; bends PO₄ groups"}, {"frequency_cm-1": 544, "symmetry": "A", "allowed_in": "Raman and infrared", "gruneisen_parameter": 0.35, "slope_cm-1_per_GPa": 3.8, "kinetic_energy_and_motion": "O 60%, P 37%; bends PO₄ groups"}, {"frequency_cm-1": 556, "symmetry": "A", "allowed_in": "Raman and infrared", "gruneisen_parameter": 0.32, "slope_cm-1_per_GPa": 3.6, "kinetic_energy_and_motion": "O 63%, P 36%; bends PO₄ groups"}, {"frequency_cm-1": 557, "symmetry": "E", "allowed_in": "Raman and infrared", "gruneisen_parameter": 0.36, "slope_cm-1_per_GPa": 4.0, "kinetic_energy_and_motion": "O 59%, P 40%; bends PO₄ groups"}, {"frequency_cm-1": 566, "symmetry": "E", "allowed_in": "Raman and infrared", "gruneisen_parameter": 0.36, "slope_cm-1_per_GPa": 4.1, "kinetic_energy_and_motion": "O 63%, P 35%; bends PO₄ groups"}, {"frequency_cm-1": 578, "symmetry": "E", "allowed_in": "Raman and infrared", "gruneisen_parameter": 0.3, "slope_cm-1_per_GPa": 3.4, "kinetic_energy_and_motion": "O 63%, P 32%; bends PO₄ groups"}, {"frequency_cm-1": 580, "symmetry": "A", "allowed_in": "Raman and infrared", "gruneisen_parameter": 0.28, "slope_cm-1_per_GPa": 3.2, "kinetic_energy_and_motion": "O 62%, P 37%; bends PO₄ groups"}, {"frequency_cm-1": 584, "symmetry": "A", "allowed_in": "Raman and infrared", "gruneisen_parameter": 0.32, "slope_cm-1_per_GPa": 3.7, "kinetic_energy_and_motion": "O 59%, P 38%; bends PO₄ groups"}, {"frequency_cm-1": 615, "symmetry": "E", "allowed_in": "Raman and infrared", "gruneisen_parameter": 0.38, "slope_cm-1_per_GPa": 4.7, "kinetic_energy_and_motion": "O 61%, P 37%; bends PO₄ groups"}, {"frequency_cm-1": 623, "symmetry": "A", "allowed_in": "Raman and infrared", "gruneisen_parameter": 0.33, "slope_cm-1_per_GPa": 4.1, "kinetic_energy_and_motion": "O 58%, P 42%; bends PO₄ groups"}, {"frequency_cm-1": 642, "symmetry": "E", "allowed_in": "Raman and infrared", "gruneisen_parameter": 0.31, "slope_cm-1_per_GPa": 3.9, "kinetic_energy_and_motion": "O 62%, P 34%; bends PO₄ groups"}, {"frequency_cm-1": 649, "symmetry": "A", "allowed_in": "Raman and infrared", "gruneisen_parameter": 0.35, "slope_cm-1_per_GPa": 4.5, "kinetic_energy_and_motion": "O 63%, P 33%; bends PO₄ groups"}, {"frequency_cm-1": 937, "symmetry": "E", "allowed_in": "Raman and infrared", "gruneisen_parameter": 0.89, "slope_cm-1_per_GPa": 16.6, "kinetic_energy_and_motion": "O 61%, P 39%; stretches P–O antisymmetrically"}, {"frequency_cm-1": 956, "symmetry": "E", "allowed_in": "Raman and infrared", "gruneisen_parameter": 0.4, "slope_cm-1_per_GPa": 7.7, "kinetic_energy_and_motion": "O 68%, P 32%; stretches P–O antisymmetrically"}, {"frequency_cm-1": 958, "symmetry": "E", "allowed_in": "Raman and infrared", "gruneisen_parameter": 0.19, "slope_cm-1_per_GPa": 3.6, "kinetic_energy_and_motion": "O 58%, P 42%; stretches P–O antisymmetrically"}, {"frequency_cm-1": 967, "symmetry": "A", "allowed_in": "Raman and infrared", "gruneisen_parameter": 0.36, "slope_cm-1_per_GPa": 6.9, "kinetic_energy_and_motion": "O 62%, P 38%; stretches P–O antisymmetrically"}, {"frequency_cm-1": 972, "symmetry": "A", "allowed_in": "Raman and infrared", "gruneisen_parameter": 0.28, "slope_cm-1_per_GPa": 5.4, "kinetic_energy_and_motion": "O 60%, P 40%; stretches P–O antisymmetrically"}, {"frequency_cm-1": 982, "symmetry": "E", "allowed_in": "Raman and infrared", "gruneisen_parameter": 0.56, "slope_cm-1_per_GPa": 11.0, "kinetic_energy_and_motion": "O 68%, P 32%; stretches P–O antisymmetrically"}, {"frequency_cm-1": 1017, "symmetry": "A", "allowed_in": "Raman and infrared", "gruneisen_parameter": 0.29, "slope_cm-1_per_GPa": 5.9, "kinetic_energy_and_motion": "O 63%, P 36%; stretches P–O antisymmetrically"}, {"frequency_cm-1": 1021, "symmetry": "E", "allowed_in": "Raman and infrared", "gruneisen_parameter": 0.33, "slope_cm-1_per_GPa": 6.6, "kinetic_energy_and_motion": "O 63%, P 36%; stretches P–O antisymmetrically"}, {"frequency_cm-1": 1027, "symmetry": "A", "allowed_in": "Raman and infrared", "gruneisen_parameter": 0.38, "slope_cm-1_per_GPa": 7.8, "kinetic_energy_and_motion": "O 68%, P 32%; stretches P–O antisymmetrically"}, {"frequency_cm-1": 1059, "symmetry": "E", "allowed_in": "Raman and infrared", "gruneisen_parameter": 0.26, "slope_cm-1_per_GPa": 5.5, "kinetic_energy_and_motion": "O 95%; stretches P–O"}, {"frequency_cm-1": 1063, "symmetry": "A", "allowed_in": "Raman and infrared", "gruneisen_parameter": 0.17, "slope_cm-1_per_GPa": 3.5, "kinetic_energy_and_motion": "O 93%; stretches P–O"}, {"frequency_cm-1": 1067, "symmetry": "E", "allowed_in": "Raman and infrared", "gruneisen_parameter": 0.23, "slope_cm-1_per_GPa": 4.8, "kinetic_energy_and_motion": "O 82%, P 18%; stretches P–O"}, {"frequency_cm-1": 1073, "symmetry": "E", "allowed_in": "Raman and infrared", "gruneisen_parameter": 0.24, "slope_cm-1_per_GPa": 5.0, "kinetic_energy_and_motion": "O 76%, P 24%; stretches P–O"}, {"frequency_cm-1": 1099, "symmetry": "A", "allowed_in": "Raman and infrared", "gruneisen_parameter": 0.11, "slope_cm-1_per_GPa": 2.5, "kinetic_energy_and_motion": "O 95%; stretches P–O"}, {"frequency_cm-1": 1132, "symmetry": "A", "allowed_in": "Raman and infrared", "gruneisen_parameter": 0.47, "slope_cm-1_per_GPa": 10.6, "kinetic_energy_and_motion": "O 71%, P 29%; stretches P–O antisymmetrically"}, {"frequency_cm-1": 1206, "symmetry": "A", "allowed_in": "Raman and infrared", "gruneisen_parameter": 0.14, "slope_cm-1_per_GPa": 3.3, "kinetic_energy_and_motion": "O 66%, P 34%; stretches P–O antisymmetrically"}], "bulk_modulus_GPa": 50, "percent_change_of_axes_for_1_percent_of_volume": {"a": 0.22, "c": 0.57}}, "structure": {"cell": {"a": 8.737, "c": 22.33}, "sites": [["Ta", "3a", 0, 0, 0], ["Ta", "3a", 0, 0, 0.2149], ["Ta", "3a", 0, 0, 0.4973], ["P", "9b", -0.0028, 0.7161, 0.6065], ["P", "9b", 0.0158, 0.2831, 0.1053], ["Te", "3a", 0, 0, 0.7129], ["O", "9b", 0.0199, 0.1893, 0.163], ["O", "9b", 0.0134, 0.8234, 0.5499], ["O", "9b", 0.0723, 0.2157, 0.0514], ["O", "9b", 0.0759, 0.2419, 0.7649], ["O", "9b", 0.1459, 0.6701, 0.9298], ["O", "9b", 0.156, 0.4799, 0.114], ["O", "9b", 0.1863, 0.7382, 0.3249], ["O", "9b", 0.1747, 0.7301, 0.6192]], "relaxed_in": "r²SCAN", "starting_structure": "a guess, made by putting other elements into another crystal's structure, and relaxing or resizing it with learned potentials"}, "ground_state": {"method": "r²SCAN", "program": "dft", "energy_above_hull_meV_per_atom": 23, "magnetic_order": "ferromagnetic"}, "notes_on_the_results": {"notes": ["A separate calculation of its harmonic spectrum, by frozen waves, found no imaginary mode at its own wavevectors.", "The remaining notes are on the crystal's structure and ground state.", "Without a U, the gap in r²SCAN of a compound with moments on an open d shell can be several times too narrow."]}, "run_times": {"this_property": ["r²SCAN relaxation in a fixed cell, 7 runs (34 atoms, 98 k-points, spin-polarised): from 52 s (2 steps) to 3.8 min (9 steps) on 16 vCPUs (AMD EPYC), summing to 15 min.", "r²SCAN finite-difference Γ-point phonons with their ground state, 4 runs (34 atoms, spin-polarised): from 46 min (98 k-points) to 8.2 h (7×7×7 k-mesh) on 16 vCPUs, summing to 24 h.", "Together these used 380 vCPU-hours."]}}